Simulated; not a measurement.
{"formula": "MnCo5Al4", "space_group": "P4/mmm", "property": "surface energy and work function", "of": {"face": "(0 0 1)", "terminations": ["Mn, with Co at 1.43 Å beneath it as cut", "Co, with Al at 1.38 Å, Co at 2.83 Å, Al at 4.22 Å, Co at 5.63 Å, Al at 7.05 Å, Co at 8.44 Å and Al at 9.89 Å beneath it as cut"]}, "method": {"name": "r²SCAN on a slab", "program": "dft", "known_error": "In our r²SCAN tests on four faces of Fe and Ni, work functions were 0.25 to 1.0 eV too low, and Fe's mean surface energy matched measurement; other magnets' are untested."}, "notes": ["The slab was started in the crystal's magnetic order, and no other was tried at the face.", "The surface stress is rough: in our test on one face of a metal, it went from 0.8 to 1.9 N/m with the mesh and the thickness.", "The moments are sizes, for each element's outermost atoms, however deep those lie. Each is within a sphere whose radius is about 0.4 of its atom's shortest bond, so a change in that bond at the face changes the value by that alone.", "The cut breaks 49.5 Mn–Co (2.47 Å), 12.4 Co–Co (2.86 Å) and 12.4 Mn–Al (2.80 Å) bonds per nm², for the two new faces together.", "The slab's two sides differ, so its energy and stress are their means, and any pair of numbers is in the order of the terminations.", "The slab is bare and stoichiometric. A learned potential (PET-OMat) chose its cut and starting positions, from which r²SCAN relaxed it, with its middle held. A reconstruction may have been missed, and no other thickness was tried.", "The remaining notes are on the crystal's structure and ground state.", "r²SCAN puts the magnetic metals Cr, Fe and Co too low in energy beside many of their compounds, so one that has been made can seem unstable, most of all where that element is among its competing phases.", "r²SCAN can give a metal moments that are too large, or that the real one lacks, and can choose the wrong order."], "caution": "The crystal's structure or ground state is in some doubt; see the notes after the results.", "structure": {"cell": {"a": 2.844, "c": 14.126}, "sites": [["Mn", "1a", 0, 0, 0], ["Co", "1d", 0.5, 0.5, 0.5], ["Co", "2h", 0.5, 0.5, 0.1012], ["Co", "2h", 0.5, 0.5, 0.3014], ["Al", "2g", 0, 0, 0.1986], ["Al", "2g", 0, 0, 0.4001]], "relaxed_in": "r²SCAN", "starting_structure": "a calculated one from the Alexandria database", "slab": {"atoms": 10, "thickness_A": 14.1, "surface_cell": {"a": 2.84, "b": 2.84, "gamma": 90.0}}}, "values": {"mean_surface_energy_J_per_m2": 2.28, "work_function_eV": [3.46, 4.38], "mean_tensile_surface_stress_averaged_over_directions_N_per_m": 3.5, "outer_atoms_move_out_from_slab_middle_A": [{"Mn": 0.0}, {"Co": 0.16}], "moment_within_spheres_of_topmost_atoms_μB": [{"Mn": 3.78, "Co": 1.12}, {"Mn": 3.78, "Co": 1.78}], "their_moment_within_spheres_in_the_crystal_μB": [{"Mn": 3.17, "Co": 1.11}, {"Mn": 3.17, "Co": 1.11}]}, "ground_state": {"method": "r²SCAN", "program": "dft", "energy_above_hull_meV_per_atom": 16, "magnetic_order": "ferrimagnetic", "kind_of_order_is_decided_in_this_method": false}, "notes_on_the_results": {"notes": ["Another cut of this face gives 2.65 J/m², as the mean of its two sides.", "The remaining notes are on the crystal's structure and ground state.", "The magnetic order is undecided, since the lowest states are too close to rank with confidence."]}, "run_times": {"this_property": ["The learned potential PET-OMat, first guess at the structure, which DFT may not use (10 atoms): 9 s on 4 vCPUs (AMD EPYC).", "The learned potential PET-OMat, screening and relaxations of candidate slabs, 3 runs (at most 96 atoms): from 30 s (1 face) to 2.1 min (15 faces) on 16 vCPUs (AMD EPYC), summing to 3.4 min.", "r²SCAN relaxation in a fixed cell, 4 runs (spin-polarised, cell with vacuum): from 20 s (10 atoms, 169 k-points, 7 steps) to 3.1 min (60 atoms, 27 k-points, 5 steps) on 16 vCPUs, summing to 6.0 min.", "r²SCAN single point, 4 runs (spin-polarised): from 20 s (10 atoms, 1,805 k-points) to 2.2 min (40 atoms, 76 k-points, cell with vacuum) on 16 vCPUs (AMD EPYC), summing to 5.4 min.", "r²SCAN single point, 3 runs (10 atoms, spin-polarised): from 53 s (361 k-points, cell with vacuum) to 3.3 min (1,848 k-points) on 4 vCPUs, summing to 5.2 min.", "Together these used 4.3 vCPU-hours.", "These runs were for 4 cuts of its faces together."]}}